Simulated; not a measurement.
{"fragment": "H", "formula": "H", "covered_by": "CH3*, 14 in the cell, or 10.3 a nm²", "face": "C54-TiSi₂(111)", "about": "Part of a network of reactions for the thermal atomic layer deposition of TiSi2 on itself. The slab was cut from the crystal at rev-vdW-DF2's lattice (a = 4.805, b = 8.267, c = 8.541 Å), and is 6.9 Å thick, with its lowest 42% of atoms held and Si outermost. In rev-vdW-DF2 it had the lowest surface energy of 26 endings of 9 low-index faces that aren't polar, each in its smallest cell, at chemical potentials midway between those of the film's equilibria with its two neighbouring solids. In rev-vdW-DF2's tests of this slab with Cl, CO and an adatom, a finer k-mesh than the energies' moved an energy of adsorption by up to 0.01 eV (1.1%), a wider cell (where the site was the same) by 0.006 eV (0.5%), and more held layers by 0.04 eV (3.5%), where the percentages are of those energies' mean size. The film is taken to be this form of the crystal, though it may grow in another, or be amorphous.", "method": "Plane-wave PAW DFT in our DFT code. rev-vdW-DF2 made the structures and vibrations, from starts that learned potentials proposed, and r²SCAN+rVV10, optB88-vdW and RPBE are single points on those structures. optB88-vdW is close kin to rev-vdW-DF2, so their agreement shows little. RPBE has no dispersion, so it binds large fragments too weakly, to the slab and to each other. A star marks what is adsorbed. Energies are electronic, with no zero-point energy unless they say so. PET-MAD ran with D3 dispersion. The slab is Ti24Si48, with its lowest 30 atoms held, in a cell of 1.36 nm² by 22.5 Å, with a dipole correction. Its k-mesh is 2×2 shifted for structures and 3×3 for energies, which are extrapolated from a Gaussian smearing of 0.2 eV. Each energy had a search for lower electronic states. rev-vdW-DF2's also tested for a magnet, and the other methods have spin only where it found one. In a bond or a structure the slab's atoms are marked (s) and the layer's (l), and z is from the slab's highest atom under the layer alone. Atoms count as bonded within 1.22 times the sum of their covalent radii plus 0.1 Å, and hollows of different stacking aren't told apart. Wavenumbers are with the slab held still, so by the reduced mass the stretch of a bond to one of its atoms is too low, by up to about half where that atom is much the lighter. The layer is held still too, so the stretch of a heavy atom's bond to one of its light atoms can be several times too low. The layer's copies are spectators, and whatever the equation names is added to them. Every structure has that same count, which stay whole on the slab but are arranged anew, and its energy is taken against the layer alone, as its own search arranged it, which needn't be the lowest way. What is added can squeeze the spectators into the rest of a small cell, which can cost more than on a wide face at this coverage. Only a metal atom that is added, bare or in a complex, may bond to spectators, and not if one of its ligands is their like. Any other bond to one counts as another species, and so as another step. Whether such a layer would form, or last at a process's temperature, isn't tested here.", "the_layer_alone_in_rev-vdW-DF2": {"copies_by_their_bonds": {"C to 1 Si": 9, "C to 1 Si and 1 Ti; H to 1 Ti": 3, "C to 1 Si and 1 Ti": 1, "C to 1 Si and 2 Ti; H to 1 Ti (×2)": 1}, "it_rebuilds_the_face": "It moves atoms of the slab by up to about 1.6 Å."}, "known_errors": ["Against 9 binding energies of H, O and small molecules on Ru, Rh and Ir, derived from measurements, the mean absolute error was 0.33 eV (29% of the mean size) in rev-vdW-DF2, 0.49 (43%) in r²SCAN+rVV10, 0.33 (29%) in optB88-vdW and 0.29 (25%) in RPBE. In rev-vdW-DF2, all of them were too strong. RPBE's error is mostly that of NH₃ and two alkanes, which it binds too weakly or not at all. In rev-vdW-DF2, 7 differences between them of over 0.2 eV (0.61 on average) were 25% off, and 100% had the right sign. So rev-vdW-DF2 missed our pass mark (0.2 eV and 25%, with differences under 50% off and 85% right in sign). Trends between faces are barely tested. No measured case had a halogen, a precursor or a large ligand, or was on Mo or a compound.", "That check is of clean faces. Among spectators only two values were checked, water's binding among O on Ru and CO's barrier to burning among O on Rh (with 0.44 of a layer, against the measured 0.5), and the mean absolute error was 0.18 eV (20% of the mean size) in rev-vdW-DF2, 0.33 (37%) in r²SCAN+rVV10, 0.18 (21%) in optB88-vdW and 0.27 (30%) in RPBE. These are too few for a pass.", "A lower arrangement may exist. A fragment that is no step's reactant has seldom had such a start.", "Of 161 random states and tops on covered faces, a search twice as long from another seed found one lower by over 0.1 eV for 29 (18%), by 1.12 eV at most, and only a higher one for 25. It found one for 1 of the 2 that had none.", "In 14 random cases with no spin in the narrower cells, VASP's r²SCAN+rVV10 gave the saddles' heights over their two ends within 0.008 eV of this program's on average (1.0% of their mean size), and 0.04 eV at worst."], "search": "The learned potential PET-MAD relaxed 124 starts, and then 64 changes to the lowest. Some were set aside, as two spectators came within bonding distance (32 starts); one of the slab's atoms left its site (12 starts); a spectator broke up (8 starts); a spectator rose out of contact with the slab (6 starts). Another learned potential relaxed the lowest again. DFT relaxed 5 of the proposed structures.", "reaction": "0.5 H2(g) → H*", "its_energy_eV": {"covered": {"rev-vdW-DF2": -0.4, "r²SCAN+rVV10": -0.47, "optB88-vdW": -0.38, "RPBE": -0.17, "range": "0.30 eV, 85% of their mean size (0.09 eV without RPBE)", "signs": "agree"}, "clean": {"rev-vdW-DF2": -0.26, "r²SCAN+rVV10": -0.31, "optB88-vdW": -0.25, "RPBE": -0.13}}, "rise_from_the_clean_face_eV": {"rev-vdW-DF2": -0.14, "r²SCAN+rVV10": -0.16, "optB88-vdW": -0.13, "RPBE": -0.05, "range": "0.11 eV, 92% of their mean size (0.03 eV without RPBE)", "signs": "agree"}, "in_rev-vdW-DF2": {"bonded": "H to 1 Si and 1 Ti", "bonded_on_the_clean_face": "H to 1 Si and 1 Ti", "bonds_to_the_slab_Å": {"H1–Si(s)": [1.6], "H1–Ti(s)": [1.89]}, "bader_charge_e": -0.66, "work_function_eV": {"the_layer_alone": 3.66, "with_it": 3.67}, "wavenumbers_cm-1": "658 1275 1577", "to_the_nearest_spectators_Å": ["H1–H(l) 1.89", "H1–C(l) 2.56", "H1–C(l) 2.76"], "structure_Å": "H1 0.00 0.00 -0.17; Ti(s) -0.03 -0.11 -2.06; Si(s) -1.46 0.38 0.34; H(l) 1.25 0.51 1.14; C(l) -0.97 2.17 0.78; C(l) -1.48 -0.31 2.14"}, "notes_on_the_results": {"doubts": ["H*, with the layer, moves an atom of the slab by about 1.65 Å, so it doesn't simply lie on the face as that was cut."]}, "run_times": ["a search for a fragment's layers with the learned potential PET-MAD (168 atoms): 6,295 s on 16 vCPUs (AMD EPYC).", "anneals by molecular dynamics, and relaxations with a learned potential, and not DFT (128 atoms): 128 s on one shared H100.", "relaxations with a learned potential, and not DFT, 2 runs (128 to 129 atoms): 2 s each on one shared H100.", "rev-vdW-DF2 relaxation of a slab in our DFT code, 10 runs (128 to 129 atoms): 65 to 299 s each on 16 vCPUs (AMD EPYC, Intel Xeon).", "rev-vdW-DF2 single point on a slab in our DFT code, with a search for lower electronic states, 5 runs (128 to 129 atoms): 23 to 321 s each on 16 vCPUs (AMD EPYC, Intel Xeon).", "a search for a fragment's poses with the learned potential PET-MAD (73 atoms): 61 s on 16 vCPUs (AMD EPYC).", "a search for a fragment's poses among spectators with the learned potential PET-MAD (129 atoms): 965 s on 16 vCPUs (AMD EPYC).", "r²SCAN+rVV10 single point on a slab in our DFT code, with a search for lower electronic states, 3 runs (128 to 129 atoms): 147 to 376 s each on 16 vCPUs (AMD EPYC, Intel Xeon).", "optB88-vdW single point on a slab in our DFT code, with a search for lower electronic states, 3 runs (128 to 129 atoms): 74 to 101 s each on 16 vCPUs (AMD EPYC, Intel Xeon).", "RPBE single point on a slab in our DFT code, with a search for lower electronic states, 3 runs (128 to 129 atoms): 35 to 43 s each on 16 vCPUs (AMD EPYC).", "rev-vdW-DF2 force constants of an adsorbate by finite differences in our DFT code (129 atoms): 294 s on 16 vCPUs (Intel Xeon)."]}